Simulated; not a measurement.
{"material": "amorphous Sb₃₉Ge₂₂Te₃₉", "nominal_atomic_percent": {"Ge": 22.0, "Sb": 39.0, "Te": 39.0}, "how_its_cells_were_made": "A learned potential (a NEP) cooled 6 melts of about 100 atoms (starting temperature 1200 K) at 0.7 to 6.3 K/ps, under 0.3 GPa, and another, PET-MAD, annealed them. VASP, in r²SCAN+rVV10 without spin, then relaxed each glass's atoms and volume at 0 K. The melts were cooled under a load, which was chosen to bring six trial glasses near their measured densities. So fast a quench leaves more disorder than a real glass has, and the composition may really crystallise or unmix.", "cell": "Number 6 of 6. One cell's values scatter about the glass's.", "atoms_in_the_cell": {"Ge": 22, "Sb": 40, "Te": 40}, "structure": {"method": "A learned potential's quench, last relaxed in r²SCAN+rVV10 by our DFT code.", "cubic_cell_side_angstrom": 14.988, "positions_angstrom": {"Ge": [[2.72, 1.43, 5.57], [1.9, 8.91, 1.71], [4.88, 14.48, 14.72], [14.53, 14.69, 3.97], [13.7, 2.3, 12.73], [0.43, 9.72, 5.15], [6.09, 6.58, 0.1], [12.78, 12.96, 4.83], [11.54, 6.49, 4.48], [4.0, 12.87, 13.01], [8.19, 4.13, 4.34], [6.03, 1.68, 14.45], [7.8, 0.87, 12.91], [1.83, 14.21, 4.84], [8.11, 14.64, 8.36], [9.57, 7.93, 5.09], [11.99, 8.24, 13.9], [3.13, 10.38, 5.12], [1.3, 8.36, 9.37], [13.63, 10.23, 11.17], [11.73, 6.59, 8.59], [4.79, 0.69, 9.93]], "Sb": [[7.79, 5.35, 9.07], [7.05, 2.52, 6.19], [11.16, 13.53, 10.84], [3.32, 12.5, 3.41], [9.14, 4.35, 0.19], [13.73, 12.78, 11.96], [8.21, 9.79, 3.56], [13.56, 0.62, 1.54], [2.46, 6.8, 14.59], [10.86, 3.94, 4.58], [10.86, 1.91, 9.53], [12.83, 7.14, 2.2], [4.87, 7.35, 10.37], [8.83, 12.37, 4.72], [9.52, 2.74, 11.99], [6.67, 13.79, 3.3], [14.97, 6.54, 10.91], [9.87, 11.68, 12.69], [1.53, 4.42, 7.62], [0.56, 13.92, 0.1], [5.02, 1.97, 4.23], [7.1, 3.19, 2.03], [14.25, 4.56, 14.1], [11.07, 3.03, 1.9], [8.43, 6.79, 1.54], [4.9, 7.52, 7.4], [5.11, 11.89, 9.41], [1.42, 3.66, 4.8], [9.86, 10.7, 1.44], [13.88, 3.52, 1.79], [0.81, 0.65, 12.75], [12.57, 10.01, 2.21], [2.16, 2.48, 14.5], [8.67, 6.53, 11.57], [14.63, 0.04, 8.1], [4.16, 4.71, 4.64], [11.09, 11.6, 8.67], [6.59, 12.6, 0.67], [8.69, 0.79, 2.53], [2.84, 0.28, 1.31]], "Te": [[2.18, 1.52, 8.19], [13.77, 1.49, 5.77], [4.37, 4.37, 7.57], [7.31, 8.81, 10.64], [0.38, 7.4, 3.48], [9.11, 8.65, 14.49], [8.88, 13.98, 14.52], [2.29, 11.38, 14.21], [12.5, 10.3, 5.04], [4.16, 4.99, 1.08], [11.23, 9.21, 11.39], [6.53, 5.17, 12.86], [11.56, 1.24, 13.66], [0.78, 11.29, 2.76], [11.73, 5.59, 13.32], [5.53, 14.38, 7.52], [5.29, 10.34, 6.69], [10.92, 13.39, 2.99], [5.88, 11.2, 12.33], [2.37, 5.41, 11.73], [7.03, 14.33, 10.93], [13.3, 6.55, 6.44], [4.57, 8.62, 14.27], [2.07, 7.51, 6.99], [7.32, 6.52, 4.91], [10.19, 4.28, 7.97], [11.79, 13.87, 7.12], [14.36, 10.01, 8.7], [9.15, 0.85, 5.39], [12.27, 12.01, 14.23], [9.73, 8.19, 7.69], [7.07, 2.87, 10.12], [1.03, 12.86, 6.91], [2.99, 13.55, 10.61], [14.92, 8.64, 12.86], [4.07, 8.74, 3.24], [8.34, 11.9, 8.24], [4.27, 2.47, 12.64], [3.26, 9.64, 10.69], [13.39, 2.98, 10.18]]}}, "density": {"method": "The volume that VASP's r²SCAN+rVV10 gave after the learned potential's quench.", "known_error": "It was about 4% under the measured density in 32 chalcogenide glasses and films.", "g_per_cm3": 5.71}, "thermal_conductivity": {"method": "Calculated by the harmonic theory of Allen and Feldman, in r²SCAN+rVV10 without spin, by our plane-wave PAW DFT code. That relaxed the cell's atoms again at its volume, to 0.003 eV/Å, and found its force constants by perturbation theory, at 300 eV and Γ. They were interpolated to 4×4×4 wavevectors. The long-ranged forces of the Born charges are left out in this cell, where the filled and empty levels at that k-point, which may be a defect's, lie within 0.5 eV, and the levels there are smeared by 0.05 eV. A mode's diffusivity sums its couplings to the others by the heat flux, and we gave that sum's delta function a Gaussian's standard deviation of 0.29 meV, which is four spacings of the lower half of the modes. The modes have Bose–Einstein statistics, and the structure is frozen at every temperature. Anharmonicity, the long free paths of sound waves, any electrons' heat and a film's interfaces are left out.", "known_error": "It usually reads low, and it failed its check on changes. For about 35 chalcogenide glasses and films at room temperature, it gave a median of about 0.75 of the measured value, and 0.6 to 1.15 for eight in ten. Most bulk selenides read about 0.7, as did Ge₂Sb₂Te₅, the best-measured film, while one laboratory's films and two Te-rich glasses mostly read high. It followed the changes among bulk Ge–Ga–Se glasses, but among like tellurides it did worse than assuming none. Other temperatures are unchecked, and many such glasses soften or crystallise below 600 K.", "at_300_k_w_per_m_k": 0.134, "along_x_y_and_z_at_300_k_w_per_m_k": [0.135, 0.147, 0.12], "by_temperature_w_per_m_k": {"100 K": 0.127, "150 K": 0.131, "200 K": 0.133, "250 K": 0.133, "300 K": 0.134, "400 K": 0.134, "500 K": 0.134, "600 K": 0.135}}, "notes_on_the_results": {"remarks": ["3 of the 6 melts showed Bragg peaks at first, and ended amorphous only when cooled again, faster."]}, "run_times": ["r²SCAN+rVV10 relaxation, perturbation theory and Allen–Feldman sums in our DFT code (102 atoms): 3,525 s on 16 vCPUs (AMD EPYC)."]}